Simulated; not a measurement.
{"formula": "ScGeSi", "space_group": "Cmcm", "property": "Bader charges", "method": {"name": "r²SCAN, with Bader's analysis of the density", "program": "our DFT code", "known_error": "In our tests on over 100 crystals, our DFT code's and VASP's mean charges of an element differed by 0.01 e in the median, and by about 0.3 e at most, in perchlorates, where our DFT code's match a calculation with all the electrons."}, "notes": ["A Bader charge is not an oxidation state: in a salt it's usually smaller, and in an alloy it also counts how the atoms share the space.", "Our own script averages the atoms' charges, and gives any maximum of the density on a bond between two like atoms of a non-metal or metalloid to those atoms.", "Electrons between the atoms, as in an electride, count as an atom's unless the density has a maximum there."], "structure": {"cell": {"a": 3.84, "b": 14.855, "c": 3.72}, "sites": [["Sc", "4c", 0, 0.1008, 0.25], ["Ge", "4c", 0, 0.7483, 0.25], ["Si", "4c", 0, 0.4502, 0.25]], "relaxed_in": "r²SCAN", "starting_structure": "a calculated one from the Alexandria database"}, "values": {"mean_charges_e": {"Sc": 1.5, "Ge": -0.55, "Si": -0.95}, "mean_basin_volumes_Å3": {"Sc": 11.0, "Ge": 20.8, "Si": 21.3}}, "ground_state": {"method": "r²SCAN", "program": "our DFT code", "energy_above_hull_meV_per_atom": 51, "magnetic_order": "none"}, "run_times": {"this_property": ["Our DFT code, r²SCAN single point with Bader charges (6 atoms, 880 k-points): 11 s on 4 vCPUs (AMD EPYC)."]}}